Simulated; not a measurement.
{"formula": "K2PtC2", "space_group": "P-3m1", "property": "effective masses", "method": {"name": "r²SCAN without spin–orbit coupling or phonons, as the bare bands' conductivity masses, averaged over each edge's carriers at 300 K", "program": "The DFT code and BoltzTraP2 26.3.1", "known_error": "In our tests against HSE06 with spin–orbit coupling, r²SCAN's mean masses were 8% off for the electrons of 12 semiconductors and 13% off for the holes of nine, which were mostly too light."}, "notes": ["A carrier's mass is the harmonic mean over directions.", "The distance to the next band is the least at one k-point, among the states within 0.1 eV of the edge.", "Spin–orbit coupling on its heavy atoms can change the masses markedly.", "Spin–orbit coupling splits a degenerate valence top, and can make the holes' density-of-states mass lighter.", "The remaining notes are on the crystal's structure and ground state.", "In an intermetallic compound, boride, carbide or silicide of a transition metal, the gap in r²SCAN can be too wide as well as too narrow.", "With spin–orbit coupling a gap in r²SCAN is usually too narrow, so it needn't be nearer the real one than the gap without."], "values": {"electron_mass_mₑ": 0.29, "electron_masses_by_direction_mₑ": {"in the ab plane": 0.77, "along c": 0.13}, "electron_density_of_states_mass_mₑ": 0.86, "effective_density_of_conduction_states_at_300_K_per_cm3": 2e+19, "conduction_bottom_at": "L", "distance_to_the_next_conduction_band_eV": 1.13, "hole_mass_mₑ": 0.49, "hole_masses_by_direction_mₑ": {"in the ab plane": 44, "along c": 0.17}, "hole_density_of_states_mass_mₑ": 7.1, "effective_density_of_valence_states_at_300_K_per_cm3": 4.7e+20, "valence_top_at": "A", "distance_to_the_next_valence_band_eV": 0.0}, "structure": {"cell": {"a": 5.131, "c": 5.202}, "sites": [["K", "2d", "1/3", "2/3", 0.2783], ["Pt", "1a", 0, 0, 0], ["C", "2c", 0, 0, 0.3783]], "relaxed_in": "r²SCAN", "starting_structure": "a calculated one from the Materials Project"}, "ground_state": {"method": "r²SCAN", "program": "dft", "energy_above_hull_meV_per_atom": 0, "magnetic_order": "none"}, "notes_on_the_results": {"notes": ["Two bands meet at the valence top."]}, "run_times": {"this_property": ["r²SCAN single point with band energies, 7 runs (5 atoms, 5×5×5 k-mesh): from 3 s (bands at 1 k-point) to 14 s (bands at 260 k-points) on 4 vCPUs (AMD EPYC), summing to 67 s.", "BoltzTraP2, band interpolation and Boltzmann transport (5 atoms, 3 bands, 712 irreducible k-points): 42 s on 4 vCPUs (AMD EPYC).", "Together these used 7.3 vCPU-minutes."]}}